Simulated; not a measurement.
{"formula": "MgZr5Zn4", "space_group": "P4/mmm", "property": "electric field gradients and quadrupole couplings", "method": {"name": "r²SCAN", "program": "dft", "known_error": "In our tests on 74 crystals, 83 quadrupole couplings of various elements lay typically 10% from the measured ones, and within 25% four times in five, though small ones can be far off."}, "notes": ["The gradients are for atoms at rest. Vzz is the tensor's principal value of largest size. A coupling is the size of eQVzz/h, for the isotope's tabulated quadrupole moment Q (Stone, IAEA, INDC(NDS)-0833, 2021). A site's number counts its element's sites in the structure's order."], "caution": "Some of these results are doubtful; see the notes after them.", "values": {"sites": {"Mg": {"Vzz_1e21_V_per_m2": 0.73, "asymmetry": 0.0, "isotope": "25Mg", "quadrupole_coupling_size_MHz": 3.5, "highest_NQR_line_MHz": 1.05}, "Zr1": {"Vzz_1e21_V_per_m2": 0.14, "asymmetry": 0.0, "isotope": "91Zr", "quadrupole_coupling_size_MHz": 0.615, "highest_NQR_line_MHz": 0.184}, "Zr2": {"Vzz_1e21_V_per_m2": 1.01, "asymmetry": 0.0, "isotope": "91Zr", "quadrupole_coupling_size_MHz": 4.3, "highest_NQR_line_MHz": 1.29}, "Zr3": {"Vzz_1e21_V_per_m2": -0.29, "asymmetry": 0.0, "isotope": "91Zr", "quadrupole_coupling_size_MHz": 1.24, "highest_NQR_line_MHz": 0.371}, "Zn1": {"Vzz_1e21_V_per_m2": -0.69, "asymmetry": 0.0, "Vzz_axis": "along c", "isotope": "67Zn", "quadrupole_coupling_size_MHz": 2.04, "highest_NQR_line_MHz": 0.612}, "Zn2": {"Vzz_1e21_V_per_m2": -0.29, "asymmetry": 0.0, "Vzz_axis": "along c", "isotope": "67Zn", "quadrupole_coupling_size_MHz": 0.866, "highest_NQR_line_MHz": 0.26}}}, "structure": {"cell": {"a": 3.349, "c": 16.966}, "sites": [["Mg", "1a", 0, 0, 0], ["Zr", "1d", 0.5, 0.5, 0.5], ["Zr", "2h", 0.5, 0.5, 0.1113], ["Zr", "2h", 0.5, 0.5, 0.306], ["Zn", "2g", 0, 0, 0.2076], ["Zn", "2g", 0, 0, 0.4029]], "relaxed_in": "r²SCAN", "starting_structure": "a calculated one from the Alexandria database"}, "ground_state": {"method": "r²SCAN", "program": "dft", "energy_above_hull_meV_per_atom": 29, "magnetic_order": "none"}, "notes_on_the_results": {"notes": ["At Mg, Zr1, Zr2 and Zr3, a coarser mesh of k-points may change the gradient by up to a quarter, or by 0.04 × 10²¹ V/m² where it is small."]}, "run_times": {"this_property": ["r²SCAN single point with electric field gradients (10 atoms, 2,166 k-points): 17 s on 16 vCPUs (AMD EPYC).", "r²SCAN single point with electric field gradients (10 atoms, 968 k-points): 62 s on 4 vCPUs (Intel Xeon).", "Together these used 8.7 vCPU-minutes."]}}